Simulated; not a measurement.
{"formula": "Ba4Mg6F19", "space_group": "I23", "property": "orbital make-up of the electronic states", "method": {"name": "r²SCAN, with Löwdin's projections of the states", "program": "our DFT code", "known_error": "In our tests on 61 crystals, our DFT code and VASP agreed within 0.05 eV on a centre and 1 point on a share nine times in ten, but another choice of orbitals often changes a share by 10 to 60% of itself, and typically moves a centre by 0.1 eV, or by 0.3 for an early metal's d and 0.7 for a metal's p."}, "notes": ["Our DFT code projects the states on free atoms' orbitals, made orthogonal by Löwdin's method, and our own script averages over energy, so counts and shares are approximate.", "A shell's centre is the mean energy of the middle 80% of its filled states, over all its element's atoms, and its marks are the means around their 10% and 90% points. Its count includes its share of the bonds, so a formally empty shell has one too.", "Energies are from the Fermi level, and states are counted down to −12 eV, or −17 for Ba 5p. A shell may have gaps between its marks, so its centre is a mean and needn't be a level. Weight in a distant band can pull a mark far out, and the centre too.", "Densities of states are of both spins, and are converged to about 5%, except beside narrow peaks and in dips. Those at the Fermi level are averaged over about 0.1 eV, so beside a steep edge they take in its tail.", "The empty d shell of Ba is projected on for the shares, and not for the counts.", "The d shell of Ba is wide enough to take in part of the neighbours' states, so its weight at the Fermi level can be too high.", "These states are calculated without spin–orbit coupling, which would split Ba 5p."], "caution": "Some of these results are doubtful; see the notes after them.", "values": {"filled_shells": {"Ba 5p": {"electrons_per_atom": 6.0, "centre_eV": -16.59, "lower_mark_eV": -16.7, "upper_mark_eV": -15.9}, "F 2p": {"electrons_per_atom": 5.8, "centre_eV": -9.48, "lower_mark_eV": -10.8, "upper_mark_eV": -8.6}}, "states_at_the_fermi_level_per_eV_per_atom": 0.11, "mean_states_per_eV_per_atom_in_ranges_from_the_fermi_level": {"−1.5 to 0 eV": 0.023, "−0.3 to 0 eV": 0.071, "0 to 0.3 eV": 0.2, "0 to 1.5 eV": 0.25}, "shares_at_the_fermi_level_percent": {"Ba 5d": 40, "F 2p": 5, "the rest": 55}, "states_at_the_fermi_level_per_eV_per_atom_of_its_element": {"Ba 5d": 0.33, "F 2p": 0.009}}, "structure": {"cell": {"a": 9.458}, "sites": [["Ba", "8c", 0.1666, 0.1666, 0.1666], ["Mg", "12e", 0.1577, 0.5, 0], ["F", "2a", 0, 0, 0], ["F", "12d", 0.3575, 0, 0], ["F", "24f", 0.0255, 0.2922, 0.6578]], "relaxed_in": "r²SCAN", "starting_structure": "a calculated one from the Alexandria database"}, "ground_state": {"method": "r²SCAN", "program": "our DFT code", "energy_above_hull_meV_per_atom": 56, "magnetic_order": "none"}, "notes_on_the_results": {"notes": ["What a shell has below the lowest energy that is counted, as in the 2s bands of N, O and F, is left out, so its count can be short. That limit may run through a band here, so the marks and centres of F 2p may depend on it.", "Within 1.5 eV of the Fermi level the density of states, per eV and atom and averaged over about 0.1 eV, is highest (0.81) at +1.45 eV. Unaveraged, it is under 0.002, as in a gap or a very light band, from about −8.43 to −0.83 eV.", "The rest of the states lies in shells that aren't named, such as most elements' outer s, or in no orbital, as between the atoms. At the Fermi level it is so large that the named shells are a poor description. Most metals' empty p shells aren't projected on, so their neighbours' counts and shares take in part of that weight.", "The remaining notes are on the crystal's structure and ground state.", "The ground state's Fermi level lies about 0.8 eV above a gap of about 7.6 eV, with 1 electron between them for every 29 atoms.", "In our runs, under 1% of the halogen-rich crystals that began from a measured structure were metals without moments. So the real crystal may distort, split its valences or take moments, and have a gap, though HSE06 seldom opened one in such a metal's own structure."]}, "run_times": {"this_property": ["Our DFT code, r²SCAN single point with density of states, 2 runs (29 atoms, 6×6×6 k-mesh, 10×10×10 k-mesh for the density of states): 62 to 65 s each on 16 vCPUs (AMD EPYC).", "Of these, the runs added for the analysis of the shells (methods run: r²SCAN) used 17 vCPU-minutes.", "Of these, the runs added for the analysis of the Fermi level (methods run: r²SCAN) used 17 vCPU-minutes.", "A calculation may also rest on runs that weren't added for it."]}}